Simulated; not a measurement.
{"film": "amorphous In–Ga–Zn oxide (In:Ga:Zn = 1:3:6)", "defect": "one added H", "method": "Plane-wave PAW DFT in VASP 6.6.1, with the potentials In_d, Ga_d_GW, Zn, O and H, at 450 eV, in a periodic amorphous cell of about 72 metal atoms, made self-consistent at the one k-point (¼, ¼, ¼). Each run begins with a rough one in PBEsol, which in a charged cell gives a BRMIX warning, as it starts from neutral atoms. Every run is a single point at a structure that r²SCAN relaxed in our DFT code, in a cell that a learned potential had quenched. A defect's structure is a minimum from a search about one site. It needn't be the lowest there, nor its charge the stable one. The cell has one defect for about 100 O, and a uniform background cancels any charge. Its O are matched to the perfect film's by the least movement, which also names any vacant site, and a distance from the defect is from the nearest of that site and its H. r²SCAN and LAK are meta-GGAs, and HSE06 is a screened hybrid. A shift is a core electron's binding energy, as XPS sees it, less its element's mean in the perfect cell. An initial-state shift has no hole, and is that of the depth of r²SCAN's 1s level, for the metals too. A shift with the hole comes from the cost in total energy of taking an electron from one atom's O 1s, In 3d, Ga 2p or Zn 2p shell and out of the cell, while the valence electrons relax, without spin, and the atoms and the other core electrons are held. That cost less the 1s level's depth is set against its mean over eight O, or two atoms of that metal, drawn at random from the perfect cell, and the difference is added to the initial-state shift. A defect's cell is aligned with the perfect one on the levels of the half of the atoms that lie furthest from the defect. The atoms described are any hydroxyl's O, the nearest metal to any H on metal and, where electrons are trapped, the nearby metal or pair of metals whose spheres gain most s electrons in r²SCAN. Beside an H, those must also match the metals that hold the electrons in our DFT code. If that leaves no O or no metal, the most changed one is added, which is that within 4 Å whose 1s level the defect moves most, up or down. In, Ga and Zn count as bonded to O within 2.65, 2.35 and 2.5 Å, and to H within 2.45, 2.2 and 2.25, and H to O within 1.3.", "film's_making": "The film is modelled by 8 cubic, periodic and stoichiometric cells of 154 atoms, with no surface and no hydrogen of their own. A learned potential cooled each from a melt, at 10 K/ps from 1,900 to 700 K, at no pressure. r²SCAN relaxed the cells to zero pressure, though a cube keeps a shear stress of about 1 GPa, and aged them: it put a vacancy (neutral, and +2) or a proton at each O, or a hydride beside each metal atom, relaxed, undid that and relaxed again, and kept any form that was over 0.04 eV lower with no O–O or metal–metal bond. A wider search can still find lower ones. A sputtered or ALD film isn't made so, and its structure may differ.", "known_errors": "An initial-state shift can have the wrong sign beside a defect: in our first 450 or so defects, r²SCAN's hole added 0.4 to 1.0 eV at a hydroxyl, and took 0.3 to 1.0 eV from a metal with trapped electrons, 0.2 ± 0.1 from a hydride's metal and 0.1 ± 0.2 from an O beside a vacancy. Beside a charged defect that was alone, with no free carriers, the shifts would be roughly 0.2 eV higher for each positive charge and lower for each negative one, which can be 100% of them, and that isn't added. The few drawn atoms leave the zero of the shifts with a hole unsure by about 0.04 eV, or 8% of a shift of 0.5 eV. In five defects' cells, a cutoff of 600 eV or four k-points moved r²SCAN's shifts by at most 0.01 eV, or 2% of their mean size. Between gases, such shifts were within about 5% of those of PySCF with all electrons, though each metal had only two or three gases. No larger cell was tried, and no second code has repeated a film.", "lab_check": "Against hydroxyls' measured O 1s shifts in eight crystalline hydroxides and oxyhydroxides, r²SCAN's were 14% (0.16 eV) off on average, mostly too small, which passes our bar of 25%. LAK's and HSE06's were 12% off. In amorphous InGaZnO₄, ZnGa₂O₄ and ZnAl₂O₄, seven separations of O 1s from a metal's line, less the same in that metal's own oxide, were 92% (0.23 eV) off in r²SCAN, which misses that bar, though the sources themselves scatter by 0.1 to 0.3 eV. The shifts of metal–metal bonds in GaSe and InSe had the right sign and were 33% too small, but are too few for a test. No shift at a vacancy or a hydride was checked.", "series": "XPS shifts: added H atoms in amorphous In–Ga–Zn oxide (In:Ga:Zn = 1:3:6)", "cell": {"name": "cell 7, site 73", "atoms_with_no_defect": "In7 Ga21 Zn42 O84", "side_Å": 12.59, "film's_density_g/cm³": 5.44}, "charge": "−1", "hydrogen_is": "a hydroxyl", "atoms_within_4_Å_of_the_defect_or_described_below,_by_their_numbers_in_this_cell,_xyz_in_Å": "H 154: 0.00 0.00 0.00; O 87: 0.58 0.33 -0.73; O 111: -1.34 -0.41 0.94; Zn 64: -0.76 -1.81 -1.33; O 73: 0.71 -2.33 -0.20; Zn 56: 2.15 -0.80 -0.86; Ga 19: -2.12 1.26 0.91; In 5: 1.09 2.41 -0.30; O 96: -1.74 -0.32 -2.13; O 103: -0.87 2.58 0.62; Ga 14: -0.27 0.63 -2.87; Ga 18: -1.26 -1.46 2.41; Zn 38: 1.52 -2.27 1.54; O 139: 2.85 -0.76 1.10; O 134: 0.50 2.24 -2.43; O 126: 0.55 -1.05 -3.24; O 118: 0.44 -1.90 3.08; O 143: -3.41 1.51 -0.41; Ga 12: -3.33 0.52 -1.93; Zn 31: 2.84 2.86 1.56", "about_this_form": ["Its H is bonded as at charge +1, and metals nearby trap the two further electrons. Except in Ga-rich films with no In, such forms nearly always lie over their site's form at +1 in HSE06, even with the Fermi level at the conduction edge.", "The film doesn't go back once this defect is undone, so its changes include a lasting rearrangement."], "atoms": [{"line": "O 1s of atom 87", "is": "a hydroxyl's O", "neighbours_(and_how_many_O_each_metal_has)": "Zn at 1.94 Å (5 O), In at 2.19 Å (4 O), Ga at 2.32 Å (5 O); H at 0.988 Å", "from_the_defect_Å": 0.99, "in_the_perfect_film": "Zn at 1.92 Å (4 O), Zn at 1.94 Å (4 O), In at 2.02 Å (4 O)", "moved_from_there_Å": 2.2, "initial-state_shift_in_r²SCAN_eV": -0.09, "of_which_the_change_from_the_perfect_film_eV": 0.28, "shift_with_the_hole_eV": {"r²SCAN": 0.36, "LAK": 0.45, "HSE06": 0.34}}, {"line": "In 3d of atom 5", "is": "a metal with a share of the trapped electrons", "neighbours": "O at 2.18, 2.19, 2.22 and 2.41 Å; nearest metal Zn at 2.59 Å", "from_the_defect_Å": 2.67, "in_the_perfect_film": "O at 2.02, 2.06, 2.06 and 2.09 Å; nearest metal Ga at 3.18 Å", "moved_from_there_Å": 0.69, "s_electrons_gained_in_r²SCAN": 0.15, "initial-state_shift_in_r²SCAN_eV": 0.06, "of_which_the_change_from_the_perfect_film_eV": -0.23, "shift_with_the_hole_eV": {"r²SCAN": -0.39, "LAK": -0.36, "HSE06": -0.49}}, {"line": "Zn 2p of atom 31", "is": "a metal with a share of the trapped electrons", "neighbours": "O at 1.97, 2.08 and 2.12 Å; nearest metal In at 2.59 Å", "from_the_defect_Å": 4.32, "in_the_perfect_film": "O at 1.92, 1.94, 2.05 and 2.05 Å; nearest metal Ga at 2.87 Å", "moved_from_there_Å": 0.2, "s_electrons_gained_in_r²SCAN": 0.08, "initial-state_shift_in_r²SCAN_eV": 0.42, "of_which_the_change_from_the_perfect_film_eV": 0.45, "shift_with_the_hole_eV": {"r²SCAN": -0.12, "LAK": -0.15, "HSE06": -0.19}}], "other_atoms_within_4_Å": {"columns": "the atom (and its neighbours), its distance from the defect in Å, its initial-state shift in r²SCAN, and the change in that from the perfect film, in eV", "rows": ["O 111 (Ga2, was Ga2Zn) 1.68 -0.02 -0.47", "Zn 64 (4 O) 2.37 0.31 0.00", "O 73 (Zn4) 2.45 -0.45 -0.72", "Zn 56 (5 O, was 4 O) 2.45 -0.23 -0.49", "Ga 19 (4 O) 2.63 -0.17 -0.28", "O 96 (Ga2Zn) 2.77 0.11 -0.30", "O 103 (InGa2) 2.80 -0.17 -0.54", "Ga 14 (5 O, was 4 O) 2.96 -0.20 0.07", "Ga 18 (4 O) 3.08 0.14 -0.18", "Zn 38 (4 O) 3.13 0.18 -0.26", "O 139 (GaZn3) 3.15 0.00 -0.27", "O 134 (InGaZn) 3.34 -0.47 -0.63", "O 126 (GaZn3, was GaZn2) 3.46 -0.17 0.08", "O 118 (GaZn3) 3.65 0.59 -0.14", "O 143 (Ga2Zn) 3.75 0.04 -0.03", "Ga 12 (4 O) 3.88 -0.02 -0.10"]}, "initial-state_shifts_in_r²SCAN_of_the_cell's_83_O_other_than_a_hydroxyl's": {"mean_change_from_the_perfect_film_of_the_9_within_4_Å_eV": -0.34, "greatest_eV": {"here": 0.74, "at_the_same_sites_in_the_perfect_film": 0.74}, "number_over_+0.8_eV": {"here": 0, "at_the_same_sites_in_the_perfect_film": 0}}, "rough_addition_to_the_shifts_beside_the_defect_if_it_were_alone,_with_no_background_or_free_carriers,_as_a_point_charge_in_the_film's_calculated_static_permittivity_eV": -0.23, "mean_seconds_for_one_hole_on_16_vCPUs,_with_the_last_two_starting_from_r²SCAN's_orbitals": {"the start in PBEsol": 202, "r²SCAN": 281, "LAK": 398, "HSE06": 2074}, "run_times": ["r²SCAN ground state, with core levels and field gradients, in VASP, 2 runs (154 to 155 atoms): 504 to 639 s each on 16 vCPUs (AMD EPYC, Intel Xeon).", "single points with a core hole in r²SCAN, then LAK, then HSE06, in VASP, 3 runs (155 atoms): 2,229 to 4,067 s each on 16 vCPUs (AMD EPYC, Intel Xeon).", "LAK ground state, with core levels and field gradients, in VASP (155 atoms): 743 s on 16 vCPUs (AMD EPYC).", "HSE06 ground state, with core levels and field gradients, in VASP (155 atoms): 3,096 s on 16 vCPUs (AMD EPYC)."]}